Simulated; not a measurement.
{"formula": "Li4PdCrO6", "space_group": "C2", "property": "band gap", "method": {"name": "HSE06, without phonons or spin–orbit coupling", "program": "dft", "known_error": "In our tests on 44 magnetic insulators of 3d metals, HSE06 missed the measured gap, mostly an edge of absorption, by 0.7 eV on average, and was usually too wide."}, "notes": ["The least direct gap is taken within one spin.", "HSE06 can hold up moments and open a false gap in a compound that is really a metal, as many with one d electron or a mixed valence are.", "Coordinates of k are in the reciprocal axes of the conventional cell.", "The remaining notes are on the crystal's structure and ground state.", "r²SCAN can choose the wrong magnetic order, or give one to a crystal that really has none."], "caution": "The crystal's structure or ground state is in some doubt; see the notes after the results.", "structure": {"cell": {"a": 5.025, "b": 8.718, "c": 5.045, "beta": 109.19}, "sites": [["Li", "2a", 0, 0, 0], ["Li", "2a", 0, 0.3261, 0], ["Li", "2a", 0, 0.6731, 0], ["Li", "2b", 0, 0.1697, 0.5], ["Pd", "2b", 0, 0.8336, 0.5], ["Cr", "2b", 0, 0.5023, 0.5], ["O", "4c", 0.2255, 0.6608, 0.7312], ["O", "4c", 0.2327, 0.4905, 0.2725], ["O", "4c", 0.2451, 0.3445, 0.7328]], "relaxed_in": "r²SCAN", "starting_structure": "a calculated one from the Open Quantum Materials Database"}, "values": {"band_gap_eV": 2.4, "gap_type": "indirect", "valence_top_at": "zone-boundary point k = (0.5, 0.5, −0.5)", "conduction_bottom_at": "zone-boundary point k = (0, 0, 0.5)", "least_direct_gap_eV": 2.44, "least_direct_gap_at": "zone-boundary point k = (0.5, 0.5, −0.5)"}, "ground_state": {"method": "r²SCAN", "program": "dft", "energy_above_hull_meV_per_atom": 50, "band_gap_eV": 0.43, "magnetic_order": "ferromagnetic", "kind_of_order_is_decided_in_this_method": false}, "notes_on_the_results": {"notes": ["Both edges belong to the majority spin.", "The remaining notes are on the crystal's structure and ground state.", "The magnetic order is undecided, since the lowest states are too close to rank with confidence.", "The gap depends on the order: in r²SCAN and on the same k-points, another state, with opposed spins and no net moment, has a gap that is 0.09 eV wider."]}, "run_times": {"this_property": ["HSE06 single point with band energies (12 atoms, 4×4×4 k-mesh, bands at 4 k-points, spin-polarised): 20 s on 16 vCPUs (AMD EPYC)."]}}